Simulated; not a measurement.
{"formula": "SrPd3Hf4O12", "space_group": "Im-3", "property": "orbital make-up of the electronic states", "method": {"name": "r²SCAN, with Löwdin's projections of the states", "program": "our DFT code", "known_error": "In our tests on 61 crystals, our DFT code and VASP agreed within 0.05 eV on a centre and 1 point on a share nine times in ten, but another choice of orbitals often changes a share by 10 to 60% of itself, and typically moves a centre by 0.1 eV, or by 0.3 for an early metal's d and 0.7 for a metal's p."}, "notes": ["Our DFT code projects the states on free atoms' orbitals, made orthogonal by Löwdin's method, and our own script averages over energy, so counts and shares are approximate.", "A shell's centre is the mean energy of the middle 80% of its filled states, over all its element's atoms, and its marks are the means around their 10% and 90% points. Its count includes its share of the bonds, so a formally empty shell has one too.", "What a shell has below the lowest energy that is counted, as in the 2s bands of N, O and F, is left out, so its count can be short.", "Energies are from the valence-band top, and states are counted down to −12 eV. A shell may have gaps between its marks, so its centre is a mean and needn't be a level. Weight in a distant band can pull a mark far out, and the centre too.", "The shares of the highest filled and the lowest empty state are means over any states that are degenerate with them. Those within 0.3 eV can differ, since a flatter band nearby can outweigh that state.", "The rest of the states lies in shells that aren't named, such as most elements' outer s, or in no orbital, as between the atoms. Most metals' empty p shells aren't projected on, so their neighbours' counts and shares take in part of that weight.", "The empty d shell of Sr is projected on for the shares, and not for the counts.", "The d shell of Sr is wide enough to take in part of the neighbours' states, so its weight in the filled states can be too high.", "These states are calculated without spin–orbit coupling, which would split Hf 5d.", "The remaining notes are on the crystal's structure and ground state.", "In our tests on compounds of Rh, Ir, Pd, Pt or Au with oxygen or a halogen, the gap in r²SCAN was typically 30 to 50% narrower than HSE06's, which may itself be too wide."], "values": {"filled_shells": {"Pd 4d": {"electrons_per_atom": 8.6, "centre_eV": -1.75, "lower_mark_eV": -5.2, "upper_mark_eV": -0.3}, "Hf 5d": {"electrons_per_atom": 1.7, "centre_eV": -4.49, "lower_mark_eV": -5.8, "upper_mark_eV": -2.0}, "O 2p": {"electrons_per_atom": 5.0, "centre_eV": -3.66, "lower_mark_eV": -5.6, "upper_mark_eV": -1.4}}, "shares_within_0.3_eV_of_the_valence_band_top_percent": {"Pd 4d": 59, "O 2p": 33, "Sr 4d": 1, "Hf 5d": 1, "the rest": 6}, "shares_within_0.3_eV_of_the_conduction_band_bottom_percent": {"Pd 4d": 51, "O 2p": 25, "Hf 5d": 17, "Sr 4d": 1, "the rest": 6}, "shares_of_the_highest_filled_state_percent": {"Pd 4d": 58, "O 2p": 29, "Hf 5d": 1, "the rest": 12}, "shares_of_the_lowest_empty_state_percent": {"Pd 4d": 54, "Hf 5d": 21, "O 2p": 18, "Sr 4d": 1, "the rest": 6}}, "structure": {"cell": {"a": 7.849}, "sites": [["Sr", "2a", 0, 0, 0], ["Pd", "6b", 0, 0.5, 0.5], ["Hf", "8c", 0.25, 0.25, 0.25], ["O", "24g", 0, 0.1715, 0.3007]], "relaxed_in": "r²SCAN", "starting_structure": "a calculated one from the Alexandria database"}, "ground_state": {"method": "r²SCAN", "program": "our DFT code", "energy_above_hull_meV_per_atom": 83, "magnetic_order": "none"}, "run_times": {"this_property": ["Our DFT code, r²SCAN single point with density of states, 2 runs (20 atoms, 5×5×5 k-mesh, 10×10×10 k-mesh for the density of states): 18 to 19 s each on 16 vCPUs (AMD EPYC).", "Of these, the runs added for the analysis of the shells (methods run: r²SCAN) used 5.1 vCPU-minutes.", "Of these, the runs added for the analysis of the band edges (methods run: r²SCAN) used 4.8 vCPU-minutes.", "A calculation may also rest on runs that weren't added for it."]}}